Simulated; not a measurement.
{"material": "amorphous Hf₈₃Pb₁₂Si₅ oxide", "nominal_atomic_percent": {"Hf": 28.82, "O": 65.28, "Pb": 4.17, "Si": 1.74}, "how_its_cells_were_made": "The learned potential PET-MAD-S 1.6 cooled 6 melts of about 101 atoms (starting temperature 4300 to 4500 K) at 95 to 99 K/ps, with its pressure corrected to DFT's, to 45% of their starting temperature, and then to 300 K in a few ps. VASP, in r²SCAN+rVV10 without spin, then relaxed each glass's atoms and volume at 0 K. Springs kept the hot anions from pairing. So fast a quench leaves more disorder than a real glass has, and the composition may really crystallise or unmix.", "cell": "Number 4 of 6. One cell's values scatter about the glass's.", "atoms_in_the_cell": {"Hf": 29, "O": 66, "Pb": 4, "Si": 2}, "structure": {"method": "A learned potential's quench, last relaxed in r²SCAN+rVV10 by our DFT code.", "cubic_cell_side_angstrom": 11.106, "positions_angstrom": {"Hf": [[3.44, 2.73, 1.04], [9.21, 0.18, 2.09], [1.15, 5.29, 0.77], [9.95, 3.18, 2.95], [4.76, 10.33, 7.36], [3.34, 8.72, 3.01], [7.68, 4.32, 5.28], [9.27, 7.82, 5.47], [0.83, 6.53, 4.17], [1.1, 9.18, 6.28], [3.9, 1.3, 4.47], [4.94, 3.25, 6.86], [6.06, 9.14, 0.96], [0.36, 6.92, 9.25], [4.71, 6.22, 1.37], [4.05, 4.61, 3.88], [7.5, 8.08, 8.77], [8.59, 6.18, 10.94], [7.58, 3.81, 8.91], [6.7, 10.45, 3.92], [3.39, 4.48, 9.61], [1.21, 3.35, 5.09], [9.92, 0.5, 5.64], [10.44, 9.72, 9.74], [5.4, 1.31, 9.96], [8.17, 6.99, 2.79], [7.05, 3.48, 1.59], [10.99, 8.56, 1.7], [1.38, 0.27, 2.71]], "O": [[4.1, 8.17, 0.97], [3.66, 4.51, 7.7], [2.45, 1.03, 1.18], [8.84, 0.92, 7.22], [3.96, 6.72, 3.3], [5.67, 8.65, 8.09], [1.82, 3.61, 10.87], [11.02, 4.61, 4.03], [7.77, 1.67, 9.64], [5.28, 10.66, 11.08], [10.46, 2.23, 4.7], [10.01, 9.59, 5.88], [10.14, 7.49, 3.53], [0.07, 7.23, 5.91], [9.35, 4.51, 6.36], [2.04, 6.06, 10.08], [8.48, 10.13, 8.99], [8.56, 2.06, 1.57], [7.65, 4.21, 10.91], [8.43, 5.23, 1.82], [7.74, 8.58, 4.2], [8.05, 6.13, 4.64], [10.54, 5.76, 10.73], [1.85, 9.5, 1.83], [5.54, 2.36, 0.73], [1.09, 6.86, 2.11], [10.89, 1.47, 2.15], [3.04, 10.67, 3.83], [0.56, 8.71, 8.21], [9.2, 7.68, 1.16], [0.76, 0.09, 6.17], [5.23, 9.44, 2.9], [0.52, 8.41, 10.84], [4.48, 1.23, 6.47], [7.98, 3.37, 3.62], [4.75, 5.32, 10.7], [7.04, 3.35, 6.93], [7.66, 5.9, 9.03], [7.01, 7.95, 10.7], [3.37, 3.16, 5.41], [7.89, 7.64, 6.85], [9.62, 3.52, 8.76], [5.76, 9.9, 5.62], [3.7, 2.46, 10.13], [10.78, 10.17, 3.01], [3.97, 2.77, 3.01], [0.46, 0.21, 9.46], [1.8, 1.77, 4.01], [5.65, 4.72, 2.43], [2.22, 5.16, 4.68], [0.1, 5.5, 7.97], [8.59, 0.26, 4.09], [0.52, 3.19, 6.96], [2.93, 9.63, 6.92], [5.63, 3.14, 8.87], [7.47, 10.25, 1.9], [6.35, 0.31, 8.22], [3.03, 4.79, 1.71], [10.0, 10.25, 0.53], [5.76, 1.06, 3.91], [6.42, 7.22, 1.89], [1.94, 8.28, 4.51], [3.91, 0.19, 8.98], [5.56, 4.55, 5.28], [10.99, 3.98, 1.46], [9.49, 7.74, 9.43]], "Pb": [[5.88, 7.63, 5.74], [10.78, 2.36, 10.77], [2.89, 9.89, 10.7], [1.92, 1.15, 8.02]], "Si": [[10.43, 4.18, 7.51], [7.93, 0.5, 8.49]]}}, "density": {"method": "The volume that VASP's r²SCAN+rVV10 gave after the learned potential's quench.", "known_error": "It was 4% from the measured density (root mean square) in 45 oxide glasses and dense films.", "g_per_cm3": 8.63}, "thermal_conductivity": {"method": "Calculated by the harmonic theory of Allen and Feldman, in r²SCAN+rVV10 without spin, by our plane-wave PAW DFT code. That relaxed the cell's atoms again at its volume, to 0.003 eV/Å, and found its force constants by perturbation theory, at 500 eV and Γ. They were interpolated to 4×4×4 wavevectors, with the long-ranged forces of the Born charges. A mode's diffusivity sums its couplings to the others by the heat flux, and we gave that sum's delta function a Gaussian's standard deviation of 1 meV, which is four spacings of the lower half of the modes. The modes have Bose–Einstein statistics, and the structure is frozen at every temperature. Anharmonicity, the long free paths of sound waves, any electrons' heat and a film's interfaces are left out.", "known_error": "It usually reads low, and it failed its check on films. For about 55 bulk oxide glasses at room temperature, it gave a median 0.8 of the measured value, and 0.65 to 1.1 for eight in ten. About a quarter of those were measured as diffusivities, which we multiplied by our own heat capacities. For 19 oxide and nitride films the median was 0.8 too, but that range was 0.5 to 1.6, and it predicted the changes between one laboratory's films no better than assuming none. In–Zn and In–Ga–Zn oxides read 0.45 to 0.75, and no oxide of Hf or Zr could be checked. Other temperatures are nearly unchecked, and the cold values can be much lower still, as Si₃N₄'s was at 100 K.", "at_300_k_w_per_m_k": 0.76, "along_x_y_and_z_at_300_k_w_per_m_k": [0.782, 0.731, 0.766], "by_temperature_w_per_m_k": {"100 K": 0.386, "150 K": 0.525, "200 K": 0.629, "250 K": 0.705, "300 K": 0.76, "400 K": 0.828, "500 K": 0.867, "600 K": 0.89}}, "dielectric_response": {"method": "Perturbation theory in r²SCAN+rVV10 by our DFT code, on a shifted 2×2×2 mesh, with the ions' part from the harmonic modes at Γ. One soft mode can dominate that part in a cell.", "known_error": "These weren't themselves checked against measurements. In 356 oxide cells both constants were a median 2% above those of a method in VASP, whose static constant erred by about 25% against measured oxides. That one was 1.6 to 1.8 times too high for five of nine films with much La or Zr, and only 0.4 to 0.6 of the four highest measured constants, those of Nb₂O₅, SrTa₂O₆, LaLuO₃ and a bismuth borate.", "electronic_dielectric_constant": 4.19, "static_dielectric_constant": 19.1, "mean_born_charges_e": {"Hf": 4.94, "O": -2.48, "Pb": 3.14, "Si": 3.74}}, "run_times": ["r²SCAN+rVV10 relaxation, perturbation theory with a field and Allen–Feldman sums in our DFT code (101 atoms): 844 s on 16 vCPUs (AMD EPYC)."]}